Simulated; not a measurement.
{"series": "A free film of rutile (P4₂/mnm) TiO2 with (001) faces, at its crystal's own lattice, bare", "what_changes": "the thickness", "about": "These values are gathered from the members' own records, and the series may have further members that aren't given here. A pair of members is compared in the methods that have both. The methods disagree on it if two put it in opposite orders, each by more than any stated margin, and it's otherwise too close to tell if one is within that margin. Signs are counted likewise. A percentage is null where the mean size is within the margin. Agreement between methods doesn't show that they're right.", "quantities": [{"quantity": "the mean surface energy of its two faces, in J/m²", "methods_and_checks": ["Single points, in VASP unless another code is named, on r²SCAN+rVV10 structures that the learned potential PET-MAD searched, at 0 K with static nuclei. One-shot HSE06 is HSE06's energy and levels on r²SCAN+rVV10's orbitals, without self-consistency. r²SCAN+rVV10's bare surface energies, as means over Wulff shapes, against 17 measured on oxides, nearly all by calorimetry on powders: 28% off on average (our mark is 25%), and 7 are too large in size; the changes between them are 79% off (mark 50%), and 37 of 49 go the right way. This missed our marks. The measurements disagree too: monoclinic ZrO2 has 3.45 J/m² by its heat of solution (Radha et al., 2009), and 1.93 by that of adsorbing water (Drazin and Castro, 2015). r²SCAN+rVV10's shifts of the outer atoms, against 18 from diffraction on TiO2, Al2O3, MgO and ZnO: 64% off on average (our mark is 40%), and 12 are too large in size; 16 of 18 have the right sign. This missed our marks. A search with twice the effort, from another seed, found a lower form, by over 0.02 J/m², in 0 of 40 bare films that keep their phase. The largest gain was 0.00 J/m², or 0% of their mean surface energy. The records give the forms so found, but a film with no such start may have missed as much."], "members": [{"member": "3 layers", "note": "It keeps its phase only while its symmetry is held.", "r²SCAN+rVV10": 2.416, "r²SCAN": 2.22, "PBEsol": 2.081, "LDA": 2.329, "one-shot HSE06": 2.151, "HSE06": 2.157}, {"member": "5 layers", "r²SCAN+rVV10": 2.063, "r²SCAN": 1.845, "PBEsol": 1.719, "LDA": 1.977, "one-shot HSE06": 1.74, "HSE06": 1.753}, {"member": "7 layers", "r²SCAN+rVV10": 1.906, "r²SCAN": 1.679, "PBEsol": 1.554, "LDA": 1.818, "one-shot HSE06": 1.574, "HSE06": 1.589}, {"member": "9 layers", "r²SCAN+rVV10": 1.833, "r²SCAN": 1.603, "PBEsol": 1.48, "LDA": 1.745, "one-shot HSE06": 1.494, "PBEsol in Quantum ESPRESSO": 1.509}, {"member": "10 layers", "r²SCAN+rVV10": 1.669, "r²SCAN": 1.435, "PBEsol": 1.312, "LDA": 1.588, "one-shot HSE06": 1.315, "PBEsol in Quantum ESPRESSO": 1.345}, {"member": "12 layers", "r²SCAN+rVV10": 1.691, "r²SCAN": 1.454, "PBEsol": 1.331, "LDA": 1.609, "one-shot HSE06": 1.333, "PBEsol in Quantum ESPRESSO": 1.365}, {"member": "16 layers", "r²SCAN+rVV10": 1.711, "r²SCAN": 1.473, "PBEsol": 1.35, "LDA": 1.629, "one-shot HSE06": 1.349}], "agreement": {"margin": 0.02, "all methods": {"on_each_member's_sign": {"agree": 7, "disagree": 0}, "on_each_pair's_order": {"agree": 19, "disagree": 0, "too_close_to_tell": 2}}, "r²SCAN against r²SCAN+rVV10": {"on_each_member's_sign": {"agree": 7, "disagree": 0}, "on_each_pair's_order": {"agree": 19, "disagree": 0, "too_close_to_tell": 2}, "mean_difference": -0.226, "mean_absolute_difference_as_percent_of_the_mean_size": 11.9, "mean_absolute_difference_in_changes_between_members_as_percent_of_their_mean_size": 5.4}, "PBEsol against r²SCAN+rVV10": {"on_each_member's_sign": {"agree": 7, "disagree": 0}, "on_each_pair's_order": {"agree": 19, "disagree": 0, "too_close_to_tell": 2}, "mean_difference": -0.352, "mean_absolute_difference_as_percent_of_the_mean_size": 18.5, "mean_absolute_difference_in_changes_between_members_as_percent_of_their_mean_size": 3.6}, "LDA against r²SCAN+rVV10": {"on_each_member's_sign": {"agree": 7, "disagree": 0}, "on_each_pair's_order": {"agree": 20, "disagree": 0, "too_close_to_tell": 1}, "mean_difference": -0.0849, "mean_absolute_difference_as_percent_of_the_mean_size": 4.5, "mean_absolute_difference_in_changes_between_members_as_percent_of_their_mean_size": 1.2}, "one-shot HSE06 against r²SCAN+rVV10": {"on_each_member's_sign": {"agree": 7, "disagree": 0}, "on_each_pair's_order": {"agree": 19, "disagree": 0, "too_close_to_tell": 2}, "mean_difference": -0.333, "mean_absolute_difference_as_percent_of_the_mean_size": 17.6, "mean_absolute_difference_in_changes_between_members_as_percent_of_their_mean_size": 12.0}, "HSE06 against r²SCAN+rVV10": {"on_each_member's_sign": {"agree": 3, "disagree": 0}, "on_each_pair's_order": {"agree": 3, "disagree": 0}, "mean_difference": -0.295, "mean_absolute_difference_as_percent_of_the_mean_size": 13.9, "mean_absolute_difference_in_changes_between_members_as_percent_of_their_mean_size": 11.4}, "PBEsol in Quantum ESPRESSO against r²SCAN+rVV10": {"on_each_member's_sign": {"agree": 3, "disagree": 0}, "on_each_pair's_order": {"agree": 2, "disagree": 0, "too_close_to_tell": 1}, "mean_difference": -0.325, "mean_absolute_difference_as_percent_of_the_mean_size": 18.8, "mean_absolute_difference_in_changes_between_members_as_percent_of_their_mean_size": 1.2}}}, {"quantity": "the film's energy over the compound's usual crystal, in meV per cation", "methods_and_checks": ["Single points, in VASP unless another code is named, on r²SCAN+rVV10 structures that the learned potential PET-MAD searched, at 0 K with static nuclei. One-shot HSE06 is HSE06's energy and levels on r²SCAN+rVV10's orbitals, without self-consistency. r²SCAN+rVV10's bare surface energies, as means over Wulff shapes, against 17 measured on oxides, nearly all by calorimetry on powders: 28% off on average (our mark is 25%), and 7 are too large in size; the changes between them are 79% off (mark 50%), and 37 of 49 go the right way. This missed our marks. The measurements disagree too: monoclinic ZrO2 has 3.45 J/m² by its heat of solution (Radha et al., 2009), and 1.93 by that of adsorbing water (Drazin and Castro, 2015). r²SCAN+rVV10's shifts of the outer atoms, against 18 from diffraction on TiO2, Al2O3, MgO and ZnO: 64% off on average (our mark is 40%), and 12 are too large in size; 16 of 18 have the right sign. This missed our marks. A search with twice the effort, from another seed, found a lower form, by over 0.02 J/m², in 0 of 40 bare films that keep their phase. The largest gain was 0.00 J/m², or 0% of their mean surface energy. The records give the forms so found, but a film with no such start may have missed as much."], "members": [{"member": "3 layers", "note": "It keeps its phase only while its symmetry is held.", "r²SCAN+rVV10": 2112.0, "r²SCAN": 1941.4, "PBEsol": 1819.0, "LDA": 2036.2, "one-shot HSE06": 1880.8, "HSE06": 1885.5}, {"member": "5 layers", "r²SCAN+rVV10": 1082.3, "r²SCAN": 967.9, "PBEsol": 901.8, "LDA": 1037.2, "one-shot HSE06": 912.6, "HSE06": 919.4}, {"member": "7 layers", "r²SCAN+rVV10": 714.1, "r²SCAN": 629.3, "PBEsol": 582.1, "LDA": 681.2, "one-shot HSE06": 589.7, "HSE06": 595.6}, {"member": "9 layers", "r²SCAN+rVV10": 534.2, "r²SCAN": 467.3, "PBEsol": 431.3, "LDA": 508.6, "one-shot HSE06": 435.4}, {"member": "10 layers", "r²SCAN+rVV10": 437.9, "r²SCAN": 376.3, "PBEsol": 344.2, "LDA": 416.6, "one-shot HSE06": 345.0}, {"member": "12 layers", "r²SCAN+rVV10": 369.5, "r²SCAN": 317.9, "PBEsol": 290.9, "LDA": 351.6, "one-shot HSE06": 291.4}, {"member": "16 layers", "r²SCAN+rVV10": 280.4, "r²SCAN": 241.5, "PBEsol": 221.3, "LDA": 267.0, "one-shot HSE06": 221.1}], "agreement": {"margin": 3.0, "all methods": {"on_each_member's_sign": {"agree": 7, "disagree": 0}, "on_each_pair's_order": {"agree": 21, "disagree": 0}}, "r²SCAN against r²SCAN+rVV10": {"on_each_member's_sign": {"agree": 7, "disagree": 0}, "on_each_pair's_order": {"agree": 21, "disagree": 0}, "mean_difference": -84.1, "mean_absolute_difference_as_percent_of_the_mean_size": 10.6, "mean_absolute_difference_in_changes_between_members_as_percent_of_their_mean_size": 7.6}, "PBEsol against r²SCAN+rVV10": {"on_each_member's_sign": {"agree": 7, "disagree": 0}, "on_each_pair's_order": {"agree": 21, "disagree": 0}, "mean_difference": -134.0, "mean_absolute_difference_as_percent_of_the_mean_size": 17.0, "mean_absolute_difference_in_changes_between_members_as_percent_of_their_mean_size": 13.1}, "LDA against r²SCAN+rVV10": {"on_each_member's_sign": {"agree": 7, "disagree": 0}, "on_each_pair's_order": {"agree": 21, "disagree": 0}, "mean_difference": -33.1, "mean_absolute_difference_as_percent_of_the_mean_size": 4.2, "mean_absolute_difference_in_changes_between_members_as_percent_of_their_mean_size": 3.5}, "one-shot HSE06 against r²SCAN+rVV10": {"on_each_member's_sign": {"agree": 7, "disagree": 0}, "on_each_pair's_order": {"agree": 21, "disagree": 0}, "mean_difference": -122.0, "mean_absolute_difference_as_percent_of_the_mean_size": 15.4, "mean_absolute_difference_in_changes_between_members_as_percent_of_their_mean_size": 10.1}, "HSE06 against r²SCAN+rVV10": {"on_each_member's_sign": {"agree": 3, "disagree": 0}, "on_each_pair's_order": {"agree": 3, "disagree": 0}, "mean_difference": -169.0, "mean_absolute_difference_as_percent_of_the_mean_size": 13.0, "mean_absolute_difference_in_changes_between_members_as_percent_of_their_mean_size": 7.7}}}, {"quantity": "the film's gap, in eV", "methods_and_checks": ["Single points, in VASP unless another code is named, on r²SCAN+rVV10 structures that the learned potential PET-MAD searched, at 0 K with static nuclei. One-shot HSE06 is HSE06's energy and levels on r²SCAN+rVV10's orbitals, without self-consistency. The crystals' ionisation energies in HSE06, one-shot or self-consistent, against 9 from photoemission on oxides and GaN: 7% off on average (our mark is 10%), and 3 are too large in size; the changes between them are 71% off (mark 50%), and 24 of 27 go the right way. This missed our marks. A search with twice the effort, from another seed, found a lower form, by over 0.02 J/m², in 0 of 40 bare films that keep their phase. The largest gain was 0.00 J/m², or 0% of their mean surface energy. The records give the forms so found, but a film with no such start may have missed as much. One-shot gaps are wider than self-consistent ones by 10% in TiO2, 32% in CeO2, and within 5% of them in our other compounds that had both."], "members": [{"member": "3 layers", "note": "It keeps its phase only while its symmetry is held.", "r²SCAN+rVV10": 1.78, "one-shot HSE06": 3.44, "HSE06": 3.0}, {"member": "5 layers", "r²SCAN+rVV10": 2.23, "one-shot HSE06": 3.85, "HSE06": 3.44}, {"member": "7 layers", "r²SCAN+rVV10": 2.17, "one-shot HSE06": 3.76, "HSE06": 3.35}, {"member": "9 layers", "r²SCAN+rVV10": 2.15, "one-shot HSE06": 3.73}, {"member": "10 layers", "r²SCAN+rVV10": 2.59, "one-shot HSE06": 4.15}, {"member": "12 layers", "r²SCAN+rVV10": 2.49, "one-shot HSE06": 4.05}, {"member": "16 layers", "r²SCAN+rVV10": 2.36, "one-shot HSE06": 3.92}], "agreement": {"margin": 0.05, "all methods": {"on_each_member's_sign": {"agree": 7, "disagree": 0}, "on_each_pair's_order": {"agree": 20, "disagree": 0, "too_close_to_tell": 1}}, "one-shot HSE06 against r²SCAN+rVV10": {"on_each_member's_sign": {"agree": 7, "disagree": 0}, "on_each_pair's_order": {"agree": 20, "disagree": 0, "too_close_to_tell": 1}, "mean_difference": 1.59, "mean_absolute_difference_as_percent_of_the_mean_size": 70.6, "mean_absolute_difference_in_changes_between_members_as_percent_of_their_mean_size": 13.6}, "HSE06 against r²SCAN+rVV10": {"on_each_member's_sign": {"agree": 3, "disagree": 0}, "on_each_pair's_order": {"agree": 3, "disagree": 0}, "mean_difference": 1.2, "mean_absolute_difference_as_percent_of_the_mean_size": 58.4, "mean_absolute_difference_in_changes_between_members_as_percent_of_their_mean_size": 8.9}}}, {"quantity": "the crystal's ionisation energy through the film's faces, as their mean, in eV", "methods_and_checks": ["Single points, in VASP unless another code is named, on r²SCAN+rVV10 structures that the learned potential PET-MAD searched, at 0 K with static nuclei. One-shot HSE06 is HSE06's energy and levels on r²SCAN+rVV10's orbitals, without self-consistency. The crystals' ionisation energies in HSE06, one-shot or self-consistent, against 9 from photoemission on oxides and GaN: 7% off on average (our mark is 10%), and 3 are too large in size; the changes between them are 71% off (mark 50%), and 24 of 27 go the right way. This missed our marks. A search with twice the effort, from another seed, found a lower form, by over 0.02 J/m², in 0 of 40 bare films that keep their phase. The largest gain was 0.00 J/m², or 0% of their mean surface energy. The records give the forms so found, but a film with no such start may have missed as much. One-shot gaps are wider than self-consistent ones by 10% in TiO2, 32% in CeO2, and within 5% of them in our other compounds that had both."], "members": [{"member": "3 layers", "note": "It keeps its phase only while its symmetry is held.", "r²SCAN+rVV10": 5.82, "one-shot HSE06": 6.5, "HSE06": 6.53}, {"member": "5 layers", "r²SCAN+rVV10": 5.66, "one-shot HSE06": 6.34, "HSE06": 6.24}, {"member": "7 layers", "r²SCAN+rVV10": 5.72, "one-shot HSE06": 6.4, "HSE06": 6.33}, {"member": "9 layers", "r²SCAN+rVV10": 5.85, "one-shot HSE06": 6.55}, {"member": "10 layers", "r²SCAN+rVV10": 5.96, "one-shot HSE06": 6.64}, {"member": "12 layers", "r²SCAN+rVV10": 5.96, "one-shot HSE06": 6.65}, {"member": "16 layers", "r²SCAN+rVV10": 5.96, "one-shot HSE06": 6.65}], "agreement": {"margin": 0.05, "all methods": {"on_each_member's_sign": {"agree": 7, "disagree": 0}, "on_each_pair's_order": {"agree": 17, "disagree": 0, "too_close_to_tell": 4}}, "one-shot HSE06 against r²SCAN+rVV10": {"on_each_member's_sign": {"agree": 7, "disagree": 0}, "on_each_pair's_order": {"agree": 17, "disagree": 0, "too_close_to_tell": 4}, "mean_difference": 0.686, "mean_absolute_difference_as_percent_of_the_mean_size": 11.7, "mean_absolute_difference_in_changes_between_members_as_percent_of_their_mean_size": 5.9}, "HSE06 against r²SCAN+rVV10": {"on_each_member's_sign": {"agree": 3, "disagree": 0}, "on_each_pair's_order": {"agree": 3, "disagree": 0}, "mean_difference": 0.633, "mean_absolute_difference_as_percent_of_the_mean_size": 11.0, "mean_absolute_difference_in_changes_between_members_as_percent_of_their_mean_size": 81.2}}}, {"quantity": "the mean surface stress, in N/m", "methods_and_checks": ["Single points, in VASP unless another code is named, on r²SCAN+rVV10 structures that the learned potential PET-MAD searched, at 0 K with static nuclei. One-shot HSE06 is HSE06's energy and levels on r²SCAN+rVV10's orbitals, without self-consistency. It hasn't been checked against measurements. A search with twice the effort, from another seed, found a lower form, by over 0.02 J/m², in 0 of 40 bare films that keep their phase. The largest gain was 0.00 J/m², or 0% of their mean surface energy. The records give the forms so found, but a film with no such start may have missed as much."], "members": [{"member": "3 layers", "note": "It keeps its phase only while its symmetry is held.", "r²SCAN+rVV10": 2.16}, {"member": "5 layers", "r²SCAN+rVV10": 1.12}, {"member": "7 layers", "r²SCAN+rVV10": 1.36}, {"member": "9 layers", "r²SCAN+rVV10": 1.28}, {"member": "10 layers", "r²SCAN+rVV10": 1.07}, {"member": "12 layers", "r²SCAN+rVV10": 1.05}, {"member": "16 layers", "r²SCAN+rVV10": 1.03}]}]}